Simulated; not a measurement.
{"formula": "InGaSeS", "space_group": "P-3m1", "property": "phonon spectrum", "method": {"name": "harmonic phonons by finite displacements in r²SCAN+rVV10", "program": "The DFT code for the forces and phonopy 4.13 for the interpolation, with our own scripts for the force constants and sums", "known_error": "In our tests of r²SCAN on insulators without moments, the highest optical frequency at Γ, without any longitudinal shift, was typically 1.3% from the measured one (91 crystals) and the entropy at 298 K 1.2% (62), with nine in ten within about 6 and 4%, but one soft polar mode was 30% too low."}, "notes": ["The force constants are from frozen waves at 4 distinct wavevectors, on a superlattice that is at least 7 Å across.", "The LO–TO splitting is from Born charges and ε∞ found by perturbation theory with r²SCAN.", "The sums over the modes are given whether or not the crystal survives to each temperature, and leave out anharmonicity and thermal expansion.", "An instability between the calculated wavevectors could be missed, as could a weak one to a uniform strain.", "The Debye temperature is that of a Debye spectrum with the same mean frequency, and can lie far from the usual one, which rests on the sound waves.", "The dispersion's lines are in the reciprocal axes of the conventional cell, and run from Γ up to the wave that doubles the primitive cell. A point with * is interpolated, which is least sure for the lowest branches, and can make a real mode imaginary. At ζ = 0 the longitudinal modes have their shift for that direction. On a superlattice under 10 Å across, a low mode with * can be off by half or more, as one was in our test of HfVGe.", "The remaining notes are on the crystal's structure and ground state.", "The gap in r²SCAN+rVV10 is typically 20 to 30% too narrow, by our tests."], "caution": "Some of these results are doubtful; see the notes after them.", "structure": {"cell": {"a": 3.807, "c": 16.26}, "sites": [["In", "2d", "1/3", "2/3", 0.1681], ["Ga", "2d", "1/3", "2/3", 0.329], ["Se", "2d", "1/3", "2/3", 0.6008], ["S", "2d", "1/3", "2/3", 0.9059]], "relaxed_in": "r²SCAN+rVV10", "starting_structure": "a calculated one, made by putting other elements into a structure from the Materials Project or the Crystallography Open Database and relaxing it with the learned potential PET-OMat"}, "values": {"has_imaginary_modes": false, "highest_frequency_cm-1": 328, "optical_frequencies_at_gamma_cm-1": [20, 20, 37, 50, 50, 52, 52, 132, 138, 204, 204, 204, 204, 257, 262, 262, 263, 263, 267, 298, 306], "frequencies_at_zone_boundary_cm-1": {"A": [13, 13, 14, 14, 26, 26, 51, 51, 51, 51, 135, 135, 204, 204, 204, 204, 262, 262, 263, 263, 266, 267, 302, 306], "M": [61, 61, 63, 65, 75, 80, 84, 85, 121, 124, 159, 161, 197, 199, 221, 224, 248, 249, 274, 275, 277, 281, 326, 328], "L": [62, 63, 63, 63, 77, 78, 84, 85, 122, 122, 159, 161, 197, 199, 221, 224, 248, 249, 274, 275, 277, 281, 327, 328]}, "dispersion_cm-1": {"(ζ, 0, 0)": {"ζ = 0": [0, 0, 0, 20, 20, 37, 50, 50, 52, 52, 131, 138, 204, 204, 204, 215, 257, 262, 263, 263, 267, 298, 298, 306], "ζ = 1/8*": [18, 24, 31, 40, 51, 55, 56, 58, 72, 75, 130, 136, 203, 203, 213, 226, 254, 259, 263, 265, 273, 298, 301, 307], "ζ = 1/4*": [38, 44, 47, 48, 68, 71, 78, 83, 103, 108, 135, 138, 201, 202, 223, 232, 248, 249, 268, 270, 278, 291, 308, 318], "ζ = 3/8*": [55, 57, 58, 59, 78, 79, 81, 83, 118, 123, 151, 153, 198, 200, 223, 227, 247, 248, 272, 275, 275, 284, 321, 326], "ζ = 1/2": [61, 61, 63, 65, 75, 80, 84, 85, 121, 124, 159, 161, 197, 199, 221, 224, 248, 249, 274, 275, 277, 281, 326, 328]}, "(ζ, ζ, 0)": {"ζ = 0": [0, 0, 0, 20, 20, 37, 50, 50, 52, 52, 131, 138, 204, 204, 204, 215, 257, 262, 263, 263, 267, 298, 298, 306], "ζ = 1/6*": [42, 48, 57, 63, 76, 79, 81, 84, 106, 108, 137, 139, 202, 203, 224, 231, 246, 246, 272, 275, 278, 289, 310, 318], "ζ = 1/4*": [50, 52, 53, 56, 94, 96, 98, 100, 122, 123, 147, 147, 206, 208, 220, 222, 242, 242, 273, 279, 288, 291, 316, 319], "ζ = 1/3*": [41, 41, 51, 51, 99, 99, 109, 109, 134, 136, 146, 146, 210, 211, 215, 215, 240, 240, 274, 274, 299, 303, 312, 312], "ζ = 1/2": [61, 61, 63, 65, 75, 80, 84, 85, 121, 124, 159, 161, 197, 199, 221, 224, 248, 249, 274, 275, 277, 281, 326, 328]}, "(0, 0, ζ)": {"ζ = 0": [0, 0, 0, 20, 20, 37, 50, 50, 52, 52, 132, 138, 204, 204, 204, 204, 262, 262, 263, 263, 266, 267, 302, 306], "ζ = 1/8*": [4, 4, 7, 19, 19, 36, 50, 50, 52, 52, 132, 138, 204, 204, 204, 204, 262, 262, 263, 263, 266, 267, 302, 306], "ζ = 1/4*": [7, 7, 14, 18, 18, 34, 50, 50, 52, 52, 133, 137, 204, 204, 204, 204, 262, 262, 263, 263, 266, 267, 302, 306], "ζ = 3/8*": [10, 10, 16, 16, 20, 31, 51, 51, 52, 52, 134, 136, 204, 204, 204, 204, 262, 262, 263, 263, 266, 267, 302, 306], "ζ = 1/2": [13, 13, 14, 14, 26, 26, 51, 51, 51, 51, 135, 135, 204, 204, 204, 204, 262, 262, 263, 263, 266, 267, 302, 306]}}, "density_of_states": {"bin_width_cm-1": 20, "percent_of_modes": [0, 2, 13, 7, 10, 4, 6, 6, 0, 1, 9, 7, 8, 11, 6, 5, 3]}, "mean_frequency_cm-1": 172, "mean_frequency_by_element_cm-1": {"In": 122, "Ga": 167, "Se": 148, "S": 252}, "debye_temperature_of_the_mean_frequency_K": 330, "widest_gap_cm-1": 36, "branch_groups": [{"branches": 12, "range_cm-1": [0, 161], "kinetic_energy_percent": {"In": 40, "Se": 30, "Ga": 21}}, {"branches": 4, "range_cm-1": [197, 232], "kinetic_energy_percent": {"Ga": 53, "Se": 46}}, {"branches": 8, "range_cm-1": [240, 328], "kinetic_energy_percent": {"S": 61, "Ga": 17, "In": 15}}], "zero_point_energy_meV_per_atom": 32.0, "vibrational_free_energy_meV_per_atom": {"50 K": 31, "100 K": 26, "200 K": 5, "298 K": -26, "600 K": -166, "1000 K": -410}, "vibrational_entropy_J_per_K_mol_atoms": {"50 K": 5.3, "100 K": 13.4, "200 K": 26.3, "298 K": 35.3, "600 K": 52.1, "1000 K": 64.7}, "isochoric_heat_capacity_J_per_K_mol_atoms": {"50 K": 8.2, "100 K": 15.3, "200 K": 21.4, "298 K": 23.2, "600 K": 24.5, "1000 K": 24.8}, "isochoric_specific_heat_at_298_K_J_per_g_K": 0.314, "mean_on_site_force_constant_N_per_m": {"In": 154, "Ga": 140, "Se": 123, "S": 133}, "rms_displacement_along_one_axis_at_298_K_Å": {"In": 0.12, "Ga": 0.118, "Se": 0.113, "S": 0.119}, "rms_displacement_along_one_axis_at_0_K_Å": {"In": 0.043, "Ga": 0.046, "Se": 0.045, "S": 0.054}, "rms_displacement_by_axis_at_298_K_Å": {"In": {"c": 0.132, "perpendicular to c": 0.114}, "Ga": {"c": 0.127, "perpendicular to c": 0.113}, "Se": {"c": 0.129, "perpendicular to c": 0.105}, "S": {"c": 0.136, "perpendicular to c": 0.11}}}, "ground_state": {"method": "r²SCAN+rVV10", "program": "dft", "energy_above_hull_meV_per_atom": 41, "magnetic_order": "none"}, "notes_on_the_results": {"notes": ["The optical frequencies at Γ are without the shift of the longitudinal modes, which takes none above the highest.", "The zone's boundary is listed only where a wave doubles the cell. The softest mode there has 44% of its kinetic energy on In, 23% on Se, 21% on Ga and 12% on S, and moves the atoms mostly perpendicular to c.", "The displacements are rough, since they rest on long waves that slide layers, chains or molecules past one another."]}, "run_times": {"this_property": ["r²SCAN+rVV10 single point, 9 runs (8 atoms, 128 k-points): 11 to 22 s each on 4 vCPUs (AMD EPYC), summing to 2.9 min.", "r²SCAN+rVV10 single point, 20 runs (16 atoms, 64 k-points): 12 to 17 s each on 16 vCPUs (AMD EPYC), summing to 4.9 min.", "r²SCAN DFPT permittivity and Born charges with their ground state (8 atoms, 144 k-points, 432-point k-mesh for the density and further k-points of its own for the field's response): 35 s on 16 vCPUs (Intel Xeon).", "phonopy, phonon spectrum and thermal properties from given force constants (8 atoms): 2 s on 4 vCPUs (AMD EPYC).", "phonopy, phonon density of states from given force constants (8 atoms): 2 s on 4 vCPUs (AMD EPYC).", "phonopy, phonon dispersion from given force constants (8 atoms): 2 s on 4 vCPUs (AMD EPYC).", "Together these used 1.7 vCPU-hours."]}}